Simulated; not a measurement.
{"title": "First ligand exchange, on AlN(10-10), with one NH₂ on each top Al and one H on each top N: Si₂Cl₆ binds at N–H and loses Cl as HCl", "sort": "first ligand exchange", "process": "Steps of this sort occur in a precursor's half-cycle of atomic layer deposition. These molecules and this surface are one of many combinations that were calculated for comparison, and need not be a working process.", "equation": "N–H* + Si₂Cl₆ → N–Si(SiCl₃)Cl₂* + HCl", "notation": "A star marks what is bound to the surface. SiCl₃ is trichlorosilyl.", "surface": "AlN(10-10), with one NH₂ on each top Al and one H on each top N", "molecules": ["Si₂Cl₆, hexachlorodisilane (HCDS)", "HCl, hydrogen chloride"], "series": [{"series": "on several surfaces: Si₂Cl₆ binds at X–H and loses Cl as HCl", "what_changes": "the surface", "here": "AlN(10-10), with one NH₂ on each top Al and one H on each top N"}, {"series": "on AlN(10-10), with one NH₂ on each top Al and one H on each top N: a precursor of Si binds at N–H and loses Cl as HCl", "what_changes": "the rest of the precursor", "here": "Si₂Cl₆"}], "method": {"slab": "The slab was cut from the bulk crystal, with 4 bilayers and the same ending on its back. That and the lowest 2 bilayers are held. The best arrangements from annealing with the learned potential PET-MAD-S were at most 0.01 eV lower in DFT. The cell has r²SCAN+rVV10's own lattice constants. For this record DFT relaxed all but the 72 held atoms of the slab's 144 (Al₄₈N₆₀H₃₆), in a periodic cell of 10.56 by 9.95 Å at 118° (0.93 nm²) that is 32.5 Å high. Any DFT that went into making the slab beforehand, as for its lattice constants, was done in our DFT code, another plane-wave PAW code.", "dft": "Plane-wave PAW DFT in VASP 6.6.1, with a cutoff of 500 eV, the Γ point alone, Gaussian smearing of 0.01 eV and a dipole correction. Each gas is one molecule in a box, at the same cutoff. The PAW datasets are VASP's Al, Cl_h, H_GW, N_GW_new and Si, whose projectors are applied in real space on slabs. Structures were converged on r²SCAN+rVV10's own forces, to 0.03 eV/Å unless a doubt says otherwise, by our optimiser, in which a learned potential only chooses the next point. Each energy is then a single point from a fresh start, with its total moment held at a whole number. Where a closed shell on a slab had orbitals that polarise easily, or a narrow gap, a start with opposed moments was tried too, and a triplet if that won, if the gap was narrow or, in r²SCAN+rVV10, if one atom had filled and empty levels close together. A molecule with a small gap was tried at other total moments. Other methods began from r²SCAN+rVV10's moments, and on a slab kept an open shell's total. The lowest state is given, and that search can miss a lower one. The values in HSE06-D3(BJ), rev-vdW-DF2 and RPBE are such single points on r²SCAN+rVV10's structures, and not those methods' own minima or saddles. RPBE has no dispersion term, so can put a state that dispersion binds, as it does a large adsorbed molecule, far too high. Short launches in RPBE start each run, seed its spins, and print the charges of r²SCAN+rVV10's orbitals, which they then hold still. Their energies and forces, of which VASP can warn, aren't used.", "search": "Paths were searched with the potential PET-MAD (PET-MAD-S 1.6, learned from r²SCAN without spin), with D3(BJ) added. From 20 choices of reacting atoms it relaxed 207 poses with the bonds half made, tried to climb from 35 of them to saddles, and drove the bonds from 20 other starts, and found 8 paths, repeats included. The choices were of these sorts: at an NH₂ bonded to one Al, with that group's own hydrogen; at an NH₂ bonded to one Al, with the proton brought to an NH₂ bonded to one Al; at an NH bonded to three Al, with that group's own hydrogen; at an NH bonded to three Al, with the proton brought to an NH₂ bonded to one Al; at an NH₂ bonded to one Al, with the proton of a neighbour, an NH bonded to three Al; at an NH₂ bonded to one Al, with the proton of a neighbour, an NH₂ bonded to one Al; at an NH bonded to three Al, with the proton of a neighbour, an NH₂ bonded to one Al; at an NH bonded to three Al, with the proton of a neighbour, an NH bonded to three Al. A second learned potential made 164 further searches for saddles and relaxed 200 poses of the adsorbed gas. 5 of the lowest paths were then tried in DFT. The record gives one that runs downhill from the gas if there is one, and otherwise the lowest, preferring those without side reactions. Each saddle has a negative curvature in DFT, and was followed down on both sides. A lower path, or another reaction altogether, may exist. Any barrier between the gas and the path's start wasn't searched for in DFT.", "zero_point_terms": "They are harmonic, from the vibrations of 16 atoms at and around the reacting bonds, with all the others held. Each is for r²SCAN+rVV10's own states, and needn't suit a method whose value is between others. DFT's are from central differences of 0.03 Å, which soften the turning of an X–H, so that a free H₂'s or HF's reads up to about 200i cm⁻¹. "}, "known_errors": ["This sort of step missed our check against measurements. Against 4 measured apparent activation energies, of silanes with silica's OH and of water with Al–CH₃, with zero-point terms added, r²SCAN+rVV10 was off by 0.27 eV on average (31% of their mean size), and too low in 2. On the same structures the error was 0.26 eV (30%) in HSE06-D3(BJ), 0.28 eV (33%) in rev-vdW-DF2, 0.48 eV (56%) in RPBE. Of 5 differences over 0.3 eV between those cases, r²SCAN+rVV10 had the right sign in 3, and was off by 0.45 eV (55%) on average. One reference was measured in supercritical CO₂, and one is our slope through two measured rates. No barrier of a metal precursor, or on a nitride, was checked. As a rough test of energies, one molecule's ligand exchanges in r²SCAN+rVV10 released this share of a whole cycle's measured heat, which includes the film's condensation: 72% for Al₂O₃. These checks, and any counts of repeated searches, are from calculations in our DFT code, another code. On our DFT code's structures for 81 cases, VASP's barriers and energies differed from that code's by a mean 0.016 eV in r²SCAN+rVV10 (1.4% of their mean size), by 0.009 eV or less in HSE06-D3(BJ) and RPBE (under 1%), and by 0.031 eV in rev-vdW-DF2 (3%). In the 38 quickest of 64 cases that were repeated whole, r²SCAN+rVV10's values differed by a median 0.013 eV (1%). But three of those searches ended with another path or site, and had values up to fourfold, or 1.5 eV, apart.", "In 97 random steps of this kind, searched with one potential, a second search with twice the tries found a path more than 0.1 eV lower, or one with no barrier, in 16, where barriers averaged 0.9 eV. Three slower ones hadn't ended, and neither search can find a mechanism that wasn't among its routes.", "In our DFT code, a finer k-mesh moved barriers and reaction energies by under 0.01 eV on average (under 1%), and by 0.17 eV at most.", "Energies are electronic ones, extrapolated to no smearing, with no zero-point, thermal or entropy terms and no spin–orbit coupling. They hold for this slab and coverage, and the slab's size wasn't varied for this case."], "doubts": ["Some of these results are doubtful; see the notes after them."], "reacting_bonds": {"site_and_mechanism": "at an NH₂ bonded to one Al, with the proton brought to an NH₂ bonded to one Al (as the search began, since a pair that it drew together doesn't meet on the path)", "bonds_to_form": ["Si145–N103"], "bonds_to_break": ["N103–H105", "Si145–Cl151"], "pairs_that_the_search_drew_together": ["H105–Cl151", "H105–N97"]}, "outcome": "Two saddles were found on the path. The path's largest rise is from the path's end to the products apart.", "values": [{"quantity": "barrier", "definition": "The energy of saddle 1 less that of the path's start. It's the path's largest rise from a minimum to a later saddle. In RPBE, another of the path's saddles or minima gives a larger value, which is the one given.", "eV": {"r²SCAN+rVV10": 0.39, "HSE06-D3(BJ)": 0.4, "rev-vdW-DF2": 0.39, "RPBE": 0.34}, "agreement": "The slab's 3 methods with dispersion span 0.01 eV, or 3% of r²SCAN+rVV10's value.", "zero_point_term_to_add_eV": {"r²SCAN+rVV10": -0.04}}, {"quantity": "saddle's energy from the gas", "definition": "The energy of saddle 1 less that of the reactants apart. It's negative where the saddle lies below the gas's level. In RPBE, another of the path's saddles or minima gives a larger value, which is the one given.", "eV": {"r²SCAN+rVV10": -1.01, "HSE06-D3(BJ)": -1.3, "rev-vdW-DF2": -0.91, "RPBE": 0.95}, "agreement": "The slab's 3 methods with dispersion agree on the sign, and span 0.39 eV, or 39% of r²SCAN+rVV10's value. RPBE, without dispersion, has the opposite sign to r²SCAN+rVV10.", "zero_point_term_to_add_eV": {"r²SCAN+rVV10": 0.04}}, {"quantity": "reverse barrier", "definition": "The energy of saddle 1 less that of the path's end. It's the largest such rise on the way back from the path's end. In RPBE, another of the path's saddles or minima gives a larger value, which is the one given.", "eV": {"r²SCAN+rVV10": 0.9, "HSE06-D3(BJ)": 0.9, "rev-vdW-DF2": 0.84, "RPBE": 1.02}, "agreement": "The slab's 3 methods with dispersion span 0.06 eV, or 7% of r²SCAN+rVV10's value.", "zero_point_term_to_add_eV": {"r²SCAN+rVV10": -0.03}}, {"quantity": "largest rise", "definition": "Each method's own largest rise from one state to a later one, between the reactants and the products, among the states that it calculated. In r²SCAN+rVV10 it's from the path's end to the products apart.", "eV": {"HSE06-D3(BJ)": 1.61, "rev-vdW-DF2": 1.46, "RPBE": 0.95}, "zero_point_term_to_add_eV": {"r²SCAN+rVV10": -0.19}}, {"quantity": "adsorption energy", "definition": "The energy of the path's start less that of the reactants apart. It's negative where the gas binds. In that state N103–Si145 formed already, though none of the step's bonds has parted. Only places near the reacting sites were searched.", "eV": {"r²SCAN+rVV10": -1.4, "HSE06-D3(BJ)": -1.69, "rev-vdW-DF2": -1.3, "RPBE": 0.61}, "agreement": "The slab's 3 methods with dispersion agree on the sign, and span 0.39 eV, or 28% of r²SCAN+rVV10's value. RPBE, without dispersion, has the opposite sign to r²SCAN+rVV10.", "zero_point_term_to_add_eV": {"r²SCAN+rVV10": 0.07}}, {"quantity": "reaction energy", "definition": "The energy of the products apart less that of the reactants apart. It's negative where the step releases energy. The surface after was relaxed from this path's end, and may not be in its lowest form.", "eV": {"r²SCAN+rVV10": -0.35, "HSE06-D3(BJ)": -0.59, "rev-vdW-DF2": -0.29, "RPBE": 0.68}, "agreement": "The slab's 3 methods with dispersion agree on the sign, and span 0.30 eV, or 86% of r²SCAN+rVV10's value. RPBE, without dispersion, has the opposite sign to r²SCAN+rVV10.", "zero_point_term_to_add_eV": {"r²SCAN+rVV10": -0.12}}, {"quantity": "reaction energy to the lowest product found", "definition": "The same equation's energy, to the lowest product of a separate search over sites and conformers, which a learned potential proposed and DFT relaxed. No path to that product was calculated. This case's series take this value. Its route or site, before it relaxed: at an NH₂ bonded to one Al, with the proton of a neighbour, an NH₂ bonded to one Al. In it N103 is bonded to H104, H105, Al87 and Si145; N109 is bonded to H110, Si145 and Al89; Si145 is bonded to N109, N103, Cl150, Cl152 and Si147.", "eV": {"r²SCAN+rVV10": -0.56, "HSE06-D3(BJ)": -0.86, "rev-vdW-DF2": -0.55, "RPBE": 0.63}, "agreement": "The slab's 3 methods with dispersion agree on the sign, and span 0.31 eV, or 55% of r²SCAN+rVV10's value. RPBE, without dispersion, has the opposite sign to r²SCAN+rVV10."}, {"quantity": "reaction energy before anything leaves", "definition": "The energy of the path's end less that of the reactants apart. At the path's end the acid is a salt, with its proton on N97, 3.5 Å from the halide.", "eV": {"r²SCAN+rVV10": -1.91, "HSE06-D3(BJ)": -2.2, "rev-vdW-DF2": -1.75, "RPBE": -0.07}, "agreement": "The slab's 3 methods with dispersion agree on the sign, and span 0.45 eV, or 24% of r²SCAN+rVV10's value. RPBE, without dispersion, has the same sign as r²SCAN+rVV10.", "zero_point_term_to_add_eV": {"r²SCAN+rVV10": 0.07}}, {"quantity": "desorption energy of what leaves", "definition": "The energy of the products apart less that of the path's end. It includes the surface's relaxation afterwards, and no barrier to it was searched for. At the path's end the acid is a salt, with its proton on N97, 3.5 Å from the halide.", "eV": {"HSE06-D3(BJ)": 1.61, "rev-vdW-DF2": 1.46, "RPBE": 0.75}, "zero_point_term_to_add_eV": {"r²SCAN+rVV10": -0.19}}], "rate_constants": {"about": "log₁₀ of rates in s⁻¹ over one saddle at one site, by harmonic transition-state theory. Each takes its method's energies, and r²SCAN+rVV10's quantum vibrations of the atoms that the zero-point terms cover, with those under 50 cm⁻¹ raised to that. The spread is that of the methods with dispersion. It isn't the whole error, since tunnelling, other paths, anharmonic motion and the other atoms' entropy are left out. None is given where a barrier is too low for the theory, or from a molecule that the method binds by under 3kT. They haven't been checked against measurements, and aren't rates of growth or etching.", "tables": [{"of": "From the path's start over saddle 1. The molecule can desorb instead, so this doesn't rank gases by how readily they react. In RPBE another saddle or minimum gives a larger rise, so there the step is probably slower. The products lie above this saddle, so the whole step can be far slower.", "rates": [{"celsius": 100, "log10_per_second": {"r²SCAN+rVV10": 8.1, "HSE06-D3(BJ)": 8.0, "rev-vdW-DF2": 8.0, "RPBE": null}, "spread_in_decades": 0.1}, {"celsius": 200, "log10_per_second": {"r²SCAN+rVV10": 9.1, "HSE06-D3(BJ)": 9.0, "rev-vdW-DF2": 9.0, "RPBE": null}, "spread_in_decades": 0.1}, {"celsius": 300, "log10_per_second": {"r²SCAN+rVV10": 9.8, "HSE06-D3(BJ)": 9.7, "rev-vdW-DF2": 9.7, "RPBE": null}, "spread_in_decades": 0.1}, {"celsius": 400, "log10_per_second": {"r²SCAN+rVV10": 10.2, "HSE06-D3(BJ)": 10.2, "rev-vdW-DF2": 10.2, "RPBE": null}, "spread_in_decades": 0.0}]}, {"of": "Backwards from the path's end over saddle 1. The molecule can desorb instead, so this doesn't rank gases by how readily they react. In RPBE another saddle or minimum gives a larger rise, so there the step is probably slower. ", "rates": [{"celsius": 100, "log10_per_second": {"r²SCAN+rVV10": 0.2, "HSE06-D3(BJ)": 0.2, "rev-vdW-DF2": 1.1, "RPBE": -0.6}, "spread_in_decades": 0.9}, {"celsius": 200, "log10_per_second": {"r²SCAN+rVV10": 2.7, "HSE06-D3(BJ)": 2.7, "rev-vdW-DF2": 3.4, "RPBE": 2.1}, "spread_in_decades": 0.7}, {"celsius": 300, "log10_per_second": {"r²SCAN+rVV10": 4.4, "HSE06-D3(BJ)": 4.4, "rev-vdW-DF2": 5.0, "RPBE": 3.9}, "spread_in_decades": 0.6}, {"celsius": 400, "log10_per_second": {"r²SCAN+rVV10": 5.6, "HSE06-D3(BJ)": 5.6, "rev-vdW-DF2": 6.0, "RPBE": 5.1}, "spread_in_decades": 0.4}]}]}, "notes": ["N103–H105 parted between intermediate 2 and the path's end, along a rough scan that rose by 0.01 eV at most and stayed below the highest saddle.", "Where two minima follow each other on the path, the saddle between them wasn't located. They can differ in conformation or in bonding.", "The first search's path had its top at -1.01 eV from the reactants apart in r²SCAN+rVV10, and a saddle at which none of the step's bonds was clearly changing. So the search was repeated from another seed. That gave a path whose saddles and end reach -1.01 eV, and whose last energy, with any further reactions, is -0.31 eV. It was less sound or not clearly better, so this record gives the first. The first's last energy is -0.35 eV.", "HSE06-D3(BJ)'s exact exchange is on VASP's coarser grid (PRECFOCK = Fast). "], "states": {"about": "All of these are r²SCAN+rVV10's, unless a key names another method. An atom's number is its place in the cell, and a bonded neighbour is any atom within about 1.3 times the sum of the covalent radii, which at a saddle can be a mere contact. Energies count from the surface before the step, with any arriving gas far away. An imaginary wavenumber is from DFT's curvature along a direction that the optimiser's model gave, so its size is roughly a lower limit. Stiff vibrations are the harmonic ones above 1300 cm⁻¹, of the atoms around the reacting bonds alone. A slab's gap and edges are those of the whole thin slab at its k-points, surface states and underside included, so they aren't the material's own. Where a molecule has no bound empty level, its LUMO is a state of its box. The dipole is the whole cell's, and is positive where its positive end is on top. Bader's charges are from VASP's smooth valence density, in basins that critic2 found, and in tests lay up to 0.23 e from those of our DFT code (about 6% of Si's, and 10% of H's). Bader's charges are left out where their basins were doubtful, and on a slab with covalent bonds between like atoms, where their signs can mislead. Hirshfeld's are on another scale, and are usually several times smaller. ", "in_order": [{"state": "the surface before the step", "is": "a minimum", "lengths_Å": {"N103–H105": 1.01, "H105–N97": 2.88}, "stiff_vibrations_per_cm": [1562, 1580, 3445, 3455, 3553, 3556], "bonded_neighbours_Å": {"N97": "H99 1.01, H98 1.02, Al85 1.83", "N103": "H105 1.01, H104 1.02, Al87 1.83", "H105": "N103 1.01"}, "bader_charges_e": {"N97": -1.64, "N103": -1.63, "H105": 0.4}, "hirshfeld_charges_e": {"N97": -0.34, "N103": -0.35, "H105": 0.09}, "gap_eV": {"r²SCAN+rVV10": 4.14, "HSE06-D3(BJ)": 4.89}, "band_edges_from_the_vacuum_eV": {"r²SCAN+rVV10": {"highest_filled": -5.28, "lowest_empty": -1.14}, "HSE06-D3(BJ)": {"highest_filled": -5.95, "lowest_empty": -1.06}}, "dipole_e_Å": 0.0}, {"state": "the arriving gas", "is": "a molecule of Si₂Cl₆", "lengths_Å": {"Si145–Cl151": 2.03}, "bonded_neighbours_Å": {"Si145": "Cl152 2.03, Cl150 2.03, Cl151 2.03, Si147 2.33", "Cl151": "Si145 2.03"}, "hirshfeld_charges_e": {"Si145": 0.26, "Cl151": -0.09}, "homo_lumo_gap_eV": {"r²SCAN+rVV10": 6.09, "HSE06-D3(BJ)": 6.83}}, {"state": "the path's start", "is": "a minimum", "energy_eV": -1.4, "lengths_Å": {"Si145–N103": 1.95, "N103–H105": 1.02, "Si145–Cl151": 2.29, "H105–Cl151": 3.7, "H105–N97": 3.03}, "stiff_vibrations_per_cm": [1543, 1589, 3361, 3374, 3435, 3548], "bonded_neighbours_Å": {"N97": "H98 1.01, H99 1.02, Al85 1.81", "N103": "H104 1.02, H105 1.02, Al87 1.91, Si145 1.95", "H105": "N103 1.02", "Si145": "N103 1.95, N109 1.97, Cl152 2.19, Cl150 2.22, Cl151 2.29, Si147 2.41", "Cl151": "Si145 2.29"}, "bader_charges_e": {"N97": -1.67, "N103": -1.68, "H105": 0.45, "Si145": 2.56, "Cl151": -0.75, "sum over the atoms from the gas": -0.08}, "hirshfeld_charges_e": {"N97": -0.35, "N103": -0.24, "H105": 0.1, "Si145": 0.26, "Cl151": -0.1}, "gap_eV": {"r²SCAN+rVV10": 3.69, "HSE06-D3(BJ)": 4.35}, "dipole_e_Å": -1.21, "other_bonds_since_the_reactants": "N109–Si145 formed"}, {"state": "saddle 1", "is": "a saddle", "energy_eV": -1.01, "lengths_Å": {"Si145–N103": 1.84, "N103–H105": 1.03, "Si145–Cl151": 3.4, "H105–Cl151": 3.32, "H105–N97": 2.38}, "angles_deg": {"H105–N103–Si145": 105, "Cl151–Si145–N103": 60}, "stiff_vibrations_per_cm": [1555, 1566, 2612, 3320, 3498, 3576], "bonded_neighbours_Å": {"N97": "H99 1.01, H98 1.01, Al85 1.81", "N103": "H105 1.03, H104 1.07, Si145 1.84, Al87 1.92", "H105": "N103 1.03", "Si145": "N103 1.84, N109 2.00, Cl150 2.08, Cl152 2.20, Si147 2.37", "Cl151": "none"}, "bader_charges_e": {"N97": -1.64, "N103": -1.81, "H105": 0.48, "Si145": 2.38, "Cl151": -0.74}, "hirshfeld_charges_e": {"N97": -0.34, "N103": -0.25, "H105": 0.1, "Si145": 0.31, "Cl151": -0.28}, "gap_eV": {"r²SCAN+rVV10": 3.64, "HSE06-D3(BJ)": 4.33}, "dipole_e_Å": -1.16, "other_bonds_since_the_reactants": "N109–Si145 formed"}, {"state": "intermediate 1", "is": "a minimum", "energy_eV": -1.17, "lengths_Å": {"Si145–N103": 1.82, "N103–H105": 1.04, "Si145–Cl151": 3.99, "H105–Cl151": 3.11, "H105–N97": 2.14}, "other_bonds_since_the_reactants": "N109–Si145 formed"}, {"state": "saddle 2", "is": "a saddle", "energy_eV": -1.09, "lengths_Å": {"Si145–N103": 1.78, "N103–H105": 1.07, "Si145–Cl151": 3.77, "H105–Cl151": 3.02, "H105–N97": 1.86}, "angles_deg": {"H105–N103–Si145": 108, "Cl151–Si145–N103": 52}, "stiff_vibrations_per_cm": [1549, 1568, 2645, 2764, 3409, 3534], "bonded_neighbours_Å": {"N97": "H99 1.01, H98 1.02, Al85 1.82", "N103": "H105 1.07, H104 1.07, Si145 1.78, Al87 1.92", "H105": "N103 1.07", "Si145": "N103 1.78, Cl150 2.06, Cl152 2.11, Si147 2.34", "Cl151": "none"}, "hirshfeld_charges_e": {"N97": -0.32, "N103": -0.25, "H105": 0.08, "Si145": 0.32, "Cl151": -0.27}, "gap_eV": {"r²SCAN+rVV10": 3.86, "HSE06-D3(BJ)": 4.6}, "dipole_e_Å": -0.82}, {"state": "intermediate 2", "is": "a minimum", "energy_eV": -1.13, "lengths_Å": {"Si145–N103": 1.76, "N103–H105": 1.12, "Si145–Cl151": 3.63, "H105–Cl151": 2.99, "H105–N97": 1.61}}, {"state": "the path's end", "is": "a minimum", "energy_eV": -1.91, "lengths_Å": {"Si145–N103": 1.68, "N103–H105": 2.93, "Si145–Cl151": 3.78, "H105–Cl151": 3.47, "H105–N97": 1.02}, "stiff_vibrations_per_cm": [1404, 1629, 1650, 2751, 2994, 3143, 3410], "bonded_neighbours_Å": {"N97": "H105 1.02, H98 1.04, H99 1.06, Al85 1.91", "N103": "H104 1.04, Si145 1.68, Al87 1.84", "H105": "N97 1.02", "Si145": "N103 1.68, Cl150 2.08, Cl152 2.08, Si147 2.36", "Cl151": "none"}, "bader_charges_e": {"N97": -1.56, "N103": -2.01, "H105": 0.45, "Si145": 2.35, "Cl151": -0.76}, "hirshfeld_charges_e": {"N97": -0.2, "N103": -0.37, "H105": 0.1, "Si145": 0.31, "Cl151": -0.27}, "gap_eV": {"r²SCAN+rVV10": 3.85, "HSE06-D3(BJ)": 4.59}, "dipole_e_Å": -0.77}, {"state": "the surface after the step", "is": "a minimum", "lengths_Å": {"Si145–N103": 1.68}, "stiff_vibrations_per_cm": [1576, 3220, 3480, 3562], "bonded_neighbours_Å": {"N97": "H99 1.01, H98 1.02, Al85 1.83", "N103": "H104 1.03, Si145 1.68, Al87 1.86", "Si145": "N103 1.68, Cl152 2.05, Cl150 2.08, Si147 2.33"}, "hirshfeld_charges_e": {"N97": -0.34, "N103": -0.36, "Si145": 0.3}, "gap_eV": {"r²SCAN+rVV10": 4.1, "HSE06-D3(BJ)": 4.87}, "band_edges_from_the_vacuum_eV": {"r²SCAN+rVV10": {"highest_filled": -5.99, "lowest_empty": -1.89}, "HSE06-D3(BJ)": {"highest_filled": -6.66, "lowest_empty": -1.79}}, "dipole_e_Å": -0.41}, {"state": "the leaving gas", "is": "a molecule of HCl", "lengths_Å": {"H105–Cl151": 1.28}, "stiff_vibrations_per_cm": [2974], "bonded_neighbours_Å": {"H105": "Cl151 1.28", "Cl151": "H105 1.28"}, "bader_charges_e": {"H105": 0.3, "Cl151": -0.3}, "hirshfeld_charges_e": {"H105": 0.11, "Cl151": -0.11}, "homo_lumo_gap_eV": {"r²SCAN+rVV10": 7.8, "HSE06-D3(BJ)": 8.31}}]}, "structures": {"about": "Positions in Å of the reacting groups and the atoms that hold them, with the vacuum along +z. The slab is periodic in its plane, so two bonded atoms may be printed a cell apart. The minima and saddles are r²SCAN+rVV10's.", "the path's start": "Al85 -2.12 7.29 17.57; Al87 0.61 8.81 17.49; N97 -1.81 6.71 19.26; H98 -1.40 7.22 20.03; H99 -2.63 6.23 19.64; N103 0.82 8.57 19.38; H104 0.65 7.60 19.64; H105 0.01 9.07 19.78; N109 3.46 9.75 19.33; Si145 2.18 9.08 20.67; Cl146 4.37 11.40 22.61; Si147 3.95 9.41 22.27; Cl148 3.79 8.47 24.07; Cl149 5.77 8.67 21.44; Cl150 1.37 11.15 20.69; Cl151 3.01 6.98 20.35; Cl152 0.78 8.41 22.21", "saddle 1": "Al85 -2.11 7.29 17.57; Al87 0.60 8.83 17.50; N97 -1.71 6.95 19.30; H98 -0.83 6.66 19.72; H99 -2.39 7.04 20.05; N103 0.86 8.67 19.40; H104 1.21 7.70 19.67; H105 -0.10 8.64 19.78; N109 3.33 9.72 19.35; Si145 1.81 9.61 20.65; Cl146 3.98 10.62 23.18; Si147 3.34 8.88 22.31; Cl148 2.73 7.63 23.77; Cl149 5.08 8.07 21.48; Cl150 1.68 11.69 20.61; Cl151 2.04 6.22 20.54; Cl152 0.15 9.41 22.07", "saddle 2": "Al85 -2.14 7.34 17.55; Al87 0.60 8.78 17.49; N97 -1.87 7.25 19.34; H98 -1.34 6.56 19.87; H99 -2.53 7.69 19.97; N103 0.70 8.45 19.37; H104 0.96 7.44 19.60; H105 -0.34 8.30 19.56; N109 3.31 9.78 19.36; Si145 1.37 9.32 20.77; Cl146 4.25 9.92 22.70; Si147 3.04 8.37 22.12; Cl148 2.40 7.38 23.75; Cl149 4.24 7.08 21.03; Cl150 1.34 11.38 20.78; Cl151 0.78 5.61 20.38; Cl152 -0.27 9.03 22.08", "the path's end": "Al85 -2.16 7.33 17.48; Al87 0.58 8.79 17.56; N97 -2.14 6.99 19.36; H98 -1.37 6.41 19.75; H99 -3.06 6.50 19.56; N103 0.69 8.43 19.36; H104 0.70 7.42 19.58; H105 -2.12 7.85 19.91; N109 3.82 9.56 19.16; Si145 0.56 9.20 20.84; Cl146 2.69 9.55 23.70; Si147 1.79 8.12 22.54; Cl148 0.66 6.95 23.74; Cl149 3.31 7.01 21.71; Cl150 1.28 11.14 20.78; Cl151 0.33 5.45 20.39; Cl152 -1.38 9.45 21.54"}, "notes_on_the_results": {"doubts": ["At saddle 1 none of the step's own bonds is clearly forming or breaking: each is either well beyond a bond's length or little changed by the unstable mode, in which Cl151 moves most. So it's either a very loose saddle or that of another motion on the way, such as a group's turning. Values that rest on it are this path's, and a better path may lie lower."]}, "run_times": ["search for the step's paths with the learned potential PET-MAD and D3(BJ), 2 runs (152 atoms): 9,362 to 19,410 s each on 16 vCPUs (AMD EPYC).", "first guesses at the step's saddles with the learned potential PET-MAD and D3(BJ), 2 runs (152 atoms): 657 to 718 s each on 16 vCPUs (AMD EPYC).", "searches for saddles and their ends with a learned potential, and not DFT, 6 runs (152 atoms): 30 to 871 s each on one shared H100.", "turning groups about their bonds, with no energies, 2 runs: 4 s each on 4 vCPUs (AMD EPYC).", "relaxations with a learned potential, and not DFT, 3 runs (150 to 152 atoms): 25 to 45 s each on one shared H100.", "checks of the proposed structures with the learned potential PET-MAD and D3(BJ), 3 runs (152 atoms): 40 to 801 s each on 8 vCPUs (AMD EPYC, Intel Xeon).", "r²SCAN+rVV10 relaxation in VASP, with the learned potential PET-MAD choosing the steps, 15 runs (144 to 152 atoms): 274 to 1,410 s each on 32 vCPUs (AMD EPYC, Intel Xeon).", "r²SCAN+rVV10 single point in VASP, after a rough start in RPBE, 27 runs (144 to 152 atoms): 201 to 472 s each on 32 vCPUs (AMD EPYC, Intel Xeon).", "r²SCAN+rVV10 relaxation of a molecule in VASP, with the learned potential PET-MAD choosing the steps, 3 runs (2 to 8 atoms): 69 to 668 s each on 8 vCPUs (AMD EPYC).", "r²SCAN+rVV10 single point of a molecule in VASP, after a rough start in RPBE, 3 runs (2 to 8 atoms): 87 to 175 s each on 8 vCPUs (AMD EPYC, Intel Xeon).", "r²SCAN+rVV10 search for saddles and their ends in VASP, with the learned potential PET-MAD choosing the steps, 2 runs (152 atoms): 8,667 to 10,184 s each on 32 vCPUs (AMD EPYC, Intel Xeon).", "search for the lowest product with the learned potential PET-MAD and D3(BJ) (152 atoms): 595 s on 16 vCPUs (AMD EPYC).", "rev-vdW-DF2 single point in VASP, after a rough start in RPBE, 12 runs (144 to 152 atoms): 146 to 425 s each on 16 vCPUs (AMD EPYC, Intel Xeon).", "RPBE single point in VASP, after a rough start in RPBE, 12 runs (144 to 152 atoms): 110 to 175 s each on 16 vCPUs (AMD EPYC, Intel Xeon).", "HSE06-D3(BJ) single point in VASP, after a rough start in RPBE, 12 runs (144 to 152 atoms): 419 to 893 s each on 32 vCPUs (AMD EPYC, Intel Xeon).", "rev-vdW-DF2 single point of a molecule in VASP, after a rough start in RPBE, 3 runs (2 to 8 atoms): 35 to 82 s each on 8 vCPUs (AMD EPYC).", "RPBE single point of a molecule in VASP, after a rough start in RPBE, 3 runs (2 to 8 atoms): 17 to 45 s each on 8 vCPUs (AMD EPYC).", "HSE06-D3(BJ) single point of a molecule in VASP, after a rough start in RPBE, 3 runs (2 to 8 atoms): 23 to 70 s each on 8 vCPUs (AMD EPYC).", "r²SCAN+rVV10 force constants by finite differences in VASP, 11 runs (144 to 152 atoms): 2,801 to 7,775 s each on 32 vCPUs (AMD EPYC, Intel Xeon).", "r²SCAN+rVV10 force constants by finite differences in VASP, 3 runs (2 to 8 atoms): 257 to 2,089 s each on 8 vCPUs (AMD EPYC)."]}